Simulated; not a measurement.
{"material": "Pmmn TaNi₃(100) on Pm-3m CoGa(110)", "family": "joints between two conductors", "design": {"substrate": "CoGa", "film": "TaNi3", "fit": 1}, "method": "One abrupt interface between two stoichiometric slabs in vacuum, at 0 K, with the film strained to the substrate. Indices are on the axes of each space group's standard setting. Each crystal was relaxed beforehand in r²SCAN+rVV10 in VASP. The learned potential PET-MAD ranked its faces and endings, and with D3 chose the arrangement, and but for magnetic metals and some other magnets set the film's thinning and inner displacements and each slab's far face, which DFT holds as they are. r²SCAN+rVV10 in our DFT code (PAW, 480 eV, dipole correction) relaxed up to 6 Å on each side of the interface, and the same atoms of each slab alone, for up to three pairs of endings. The values are those of the pair with the highest work of separation less the cost of its two cuts, which is the potential's less what the bare slabs gain in DFT.", "check_against_measurements": {"summary": "The works were compared with published values for 30 pairs. The 6 pairs of solid elements, whose values rest on estimated surface energies, were 0.27 J/m² off (root mean square), but the 24 of a metal on a carbide, nitride or boride, mostly measured as liquid drops and then raised by 28% (the median by which the solid metals' calculated surface energies exceed their liquids' measured surface tensions), were 1.3 J/m² too high on average, and their differences hardly beat predicting none (1.15 against 1.26 J/m²). The work functions of 41 faces, nearly all of elements, were 0.31 eV off, and 0.11 eV too low on average. Works between other compounds, and the distance, are unchecked. About a fifth of the library was added after this comparison: most of its magnets, ordered alloys and semimetals, every crystal of over 24 atoms, and those with Pr, Nd or a noble gas.", "properties": {"work of separation": {"bar": "missed, with an error in a change of 1.18 J/m², against a bar of 0.45 and 1.44 for predicting no change", "least_change_taken_as_resolved": "1.45 J/m²"}, "contact potential": {"bar": "missed, with an error in a change of 0.41 eV, against a bar of 0.30 and 0.82 for predicting no change", "least_change_taken_as_resolved": "0.45 eV"}}}, "warnings": ["CoGa is taken to have no magnetic order, and so has no spin here, whether or not r²SCAN would give it a moment.", "Nothing tests how far the two crystals would react in time, or whether this interface could be grown. Other faces, endings or oxygen contents can give very different values."], "substrate": {"formula": "CoGa", "space_group": "Pm-3m", "lattice_lengths_A": [2.836, 2.836, 2.836], "face": "(110)", "cells_in_the_ending": 1, "outer_planes_before_relaxing": "CoGa, CoGa at 2.0 Å", "on_the_relaxed_bare_face": "each element's outermost atom lies at a depth of 0.0 Å for Ga and 0.3 Å for Co", "bare_work_function_eV": 5.0}, "film": {"formula": "TaNi3", "space_group": "Pmmn", "lattice_lengths_A": [4.198, 5.043, 4.493], "face": "(100)", "cells_in_the_ending": 1, "outer_planes_before_relaxing": "TaNi₃, TaNi₃ at 2.1 Å", "on_the_relaxed_bare_face": "each element's outermost atom lies at a depth of 0.0 Å for Ni and 0.1 Å for Ta", "note": "The lattice lengths are the unstrained crystal's, and the bare levels the strained film's.", "bare_work_function_eV": 5.02}, "fit": "3 cells of TaNi₃(100) on 6 of CoGa(110), with [010] along [1-11], in 68.2 Å² and 144 atoms; the film is strained by +3.1% and −2.6% in the plane and −0.3% along its normal", "values": {"work_of_separation_J_per_m2": 4.41, "shortest_distance_across_A": 2.41, "contact_potential_eV": 0.02}, "standard_errors": {}, "definitions": {"work_of_separation_J_per_m2": "The energy to part the interface into two relaxed slabs, with the film still strained.", "shortest_distance_across_A": "The shortest distance between an atom of the substrate and one of the film.", "contact_potential_eV": "The film's work function less the substrate's, on the bare faces that join."}, "search": ["the learned potential PET-MAD, with D3's dispersion, relaxed 32 placings, and has a work of separation of 4.56 J/m² for this one", "CoGa ends, before relaxing and in one cell of its face, in CoGa, CoGa at 2.0 Å", "TaNi₃ ends, before relaxing and in one cell of its face, in TaNi₃, TaNi₃ at 2.1 Å"], "other_endings": [], "bonding": "shortest distance across 2.41 Å (Ni–Ga, the film's atom first); contacts within 1.17 times their covalent radii and 0.7 Å of both atoms' shortest: Ni–Ga 17.6 per nm² at 2.41–2.64 Å, Ni–Co 20.5 per nm² at 2.47–2.86 Å, Ta–Co 5.9 per nm² at 2.56–2.60 Å, Ta–Ga 8.8 per nm² at 2.65–2.97 Å", "structure": {"cell_A": [[2.836, 4.01, 0.0], [-11.343, 8.021, 0.0], [0.0, 0.0, 35.84]], "symbols": "Co Ga Co Ga Co Ga Co Ga Co Ga Co Ga Co Ga Co Ga Co Ga Co Ga Co Ga Co Ga Co Ga Co Ga Co Ga Co Ga Co Ga Co Ga Co Ga Co Ga Co Ga Co Ga Co Ga Co Ga Co Ga Co Ga Co Ga Co Ga Co Ga Co Ga Co Ga Co Ga Co Ga Co Ga Co Ga Co Ga Ta Ni Ni Ni Ta Ni Ni Ni Ta Ni Ni Ni Ta Ni Ni Ni Ta Ni Ni Ni Ta Ni Ni Ni Ta Ni Ni Ni Ta Ni Ni Ni Ta Ni Ni Ni Ta Ni Ni Ni Ta Ni Ni Ni Ta Ni Ni Ni Ta Ni Ni Ni Ta Ni Ni Ni Ta Ni Ni Ni Ta Ni Ni Ni Ta Ni Ni Ni Ta Ni Ni Ni", "substrate_atoms": 72, "positions_from_the_learned_potential_A": [[-8.51, 10.03, 6.87], [-7.09, 8.02, 6.58], [-8.51, 8.02, 8.79], [-7.09, 10.02, 8.76], [-8.51, 10.03, 10.77], [-7.09, 8.02, 10.75], [-8.52, 8.02, 12.77], [-7.1, 10.03, 12.77], [-8.51, 10.02, 14.75], [-7.09, 8.02, 14.77], [-8.45, 7.91, 16.78], [-7.13, 10.0, 16.81], [-5.67, 6.02, 6.87], [-4.26, 4.01, 6.58], [-2.84, 8.02, 8.79], [-4.25, 6.01, 8.76], [-5.67, 6.02, 10.77], [-4.25, 4.01, 10.75], [-5.67, 4.02, 12.74], [-4.25, 6.02, 12.74], [-5.66, 6.01, 14.7], [-4.24, 4.02, 14.72], [-5.61, 3.98, 16.68], [-4.25, 6.05, 16.74], [-5.67, 10.03, 6.87], [-4.26, 8.02, 6.58], [-5.67, 8.02, 8.79], [-7.09, 6.01, 8.76], [-5.67, 10.03, 10.77], [-4.25, 8.02, 10.75], [-5.68, 8.03, 12.75], [-7.1, 6.02, 12.75], [-5.68, 10.03, 14.75], [-4.26, 8.02, 14.73], [-5.64, 8.01, 16.72], [-6.99, 5.94, 16.71], [-2.84, 6.02, 6.87], [-1.42, 4.01, 6.58], [-2.84, 4.01, 8.79], [-1.42, 6.01, 8.76], [-2.84, 6.02, 10.77], [-1.42, 4.01, 10.75], [-2.83, 4.01, 12.74], [-1.42, 6.02, 12.74], [-2.83, 6.02, 14.71], [-1.41, 4.01, 14.72], [-2.86, 4.07, 16.7], [-1.41, 6.01, 16.76], [-0.0, 2.01, 6.87], [-9.93, 8.02, 6.58], [-8.51, 12.03, 8.79], [-9.93, 10.02, 8.76], [0.0, 2.0, 10.77], [-9.93, 8.02, 10.75], [-11.34, 8.02, 12.77], [-9.92, 10.02, 12.77], [0.0, 2.0, 14.76], [-9.93, 8.02, 14.82], [-0.06, 0.08, 16.8], [-9.89, 10.04, 16.83], [-0.0, 6.02, 6.87], [1.42, 4.01, 6.58], [-0.0, 4.01, 8.79], [-1.42, 2.0, 8.76], [0.0, 6.02, 10.77], [1.42, 4.01, 10.75], [0.01, 4.0, 12.75], [-1.41, 2.0, 12.76], [-0.01, 6.02, 14.71], [1.42, 4.0, 14.78], [-0.06, 4.03, 16.7], [-1.51, 2.06, 16.72], [-9.21, 10.55, 29.19], [-10.55, 8.48, 29.26], [-8.01, 8.15, 29.24], [-6.56, 10.21, 29.24], [-7.96, 6.65, 27.2], [-6.66, 8.74, 27.18], [-9.18, 9.02, 27.19], [-7.76, 11.03, 27.19], [-9.21, 10.55, 25.09], [-10.49, 8.44, 25.1], [-8.0, 8.19, 25.1], [-6.59, 10.19, 25.1], [-7.95, 6.63, 23.03], [-6.68, 8.74, 23.03], [-9.17, 9.0, 23.04], [-7.74, 11.03, 23.04], [-9.23, 10.56, 20.97], [-10.47, 8.43, 20.99], [-8.02, 8.18, 20.98], [-6.65, 10.15, 20.98], [-8.09, 6.66, 19.0], [-6.7, 8.68, 18.85], [-9.18, 9.03, 18.91], [-7.77, 11.03, 18.9], [-1.65, 5.2, 29.19], [-2.98, 3.13, 29.26], [-0.45, 2.81, 29.24], [1.01, 4.86, 29.24], [-0.4, 1.31, 27.2], [0.9, 3.39, 27.18], [-1.62, 3.67, 27.19], [-0.2, 5.68, 27.19], [-1.65, 5.2, 25.09], [-2.93, 3.1, 25.1], [-0.44, 2.85, 25.1], [0.97, 4.84, 25.1], [-0.4, 1.32, 23.03], [0.86, 3.43, 23.03], [-1.63, 3.67, 23.0], [-0.2, 5.69, 23.0], [-1.65, 5.22, 20.88], [-2.92, 3.1, 20.87], [-0.43, 2.92, 20.94], [0.98, 4.86, 20.94], [-0.33, 1.35, 19.0], [1.02, 3.41, 18.83], [-1.55, 3.67, 18.78], [-0.15, 5.66, 18.79], [-5.43, 7.87, 29.19], [-6.77, 5.81, 29.26], [-4.23, 5.48, 29.24], [-2.78, 7.54, 29.24], [-4.18, 3.98, 27.2], [-2.88, 6.06, 27.18], [-5.4, 6.35, 27.19], [-3.98, 8.35, 27.19], [-5.43, 7.87, 25.09], [-6.71, 5.77, 25.1], [-4.22, 5.52, 25.1], [-2.81, 7.51, 25.1], [-4.18, 3.98, 22.99], [-2.89, 6.07, 22.99], [-5.39, 6.32, 23.0], [-3.96, 8.33, 23.0], [-5.45, 7.86, 20.92], [-6.7, 5.73, 20.93], [-4.22, 5.53, 20.87], [-2.83, 7.5, 20.87], [-4.22, 3.99, 18.87], [-2.86, 6.04, 18.7], [-5.49, 6.37, 18.79], [-4.09, 8.36, 18.78]], "relaxed_positions_A": [[-8.51, 10.03, 6.87], [-7.09, 8.02, 6.58], [-8.51, 8.02, 8.79], [-7.09, 10.02, 8.76], [-8.51, 10.03, 10.77], [-7.09, 8.02, 10.75], [-8.52, 8.01, 12.78], [-7.1, 10.03, 12.78], [-8.52, 10.02, 14.77], [-7.1, 8.02, 14.79], [-8.46, 7.9, 16.79], [-7.14, 10.0, 16.85], [-5.67, 6.02, 6.87], [-4.26, 4.01, 6.58], [-2.84, 8.02, 8.79], [-4.25, 6.01, 8.76], [-5.67, 6.02, 10.77], [-4.25, 4.01, 10.75], [-5.67, 4.02, 12.75], [-4.25, 6.02, 12.74], [-5.65, 6.02, 14.71], [-4.24, 4.02, 14.75], [-5.61, 3.99, 16.71], [-4.25, 6.06, 16.78], [-5.67, 10.03, 6.87], [-4.26, 8.02, 6.58], [-5.67, 8.02, 8.79], [-7.09, 6.01, 8.76], [-5.67, 10.03, 10.77], [-4.25, 8.02, 10.75], [-5.68, 8.02, 12.76], [-7.1, 6.02, 12.76], [-5.68, 10.02, 14.76], [-4.26, 8.03, 14.76], [-5.66, 8.01, 16.75], [-6.99, 5.95, 16.73], [-2.84, 6.02, 6.87], [-1.42, 4.01, 6.58], [-2.84, 4.01, 8.79], [-1.42, 6.01, 8.76], [-2.84, 6.02, 10.77], [-1.42, 4.01, 10.75], [-2.83, 4.01, 12.75], [-1.42, 6.02, 12.75], [-2.83, 6.03, 14.73], [-1.42, 4.01, 14.75], [-2.85, 4.07, 16.74], [-1.41, 6.02, 16.81], [-0.0, 2.01, 6.87], [-9.93, 8.02, 6.58], [-8.51, 12.03, 8.79], [-9.93, 10.02, 8.76], [0.0, 2.0, 10.77], [-9.93, 8.02, 10.75], [-11.34, 8.02, 12.78], [-9.93, 10.02, 12.78], [-0.0, 1.99, 14.78], [-9.94, 8.01, 14.84], [-0.06, 0.07, 16.82], [-9.89, 10.03, 16.87], [-0.0, 6.02, 6.87], [1.42, 4.01, 6.58], [-0.0, 4.01, 8.79], [-1.42, 2.0, 8.76], [0.0, 6.02, 10.77], [1.42, 4.01, 10.75], [0.01, 4.01, 12.76], [-1.41, 2.0, 12.77], [-0.01, 6.03, 14.73], [1.41, 4.0, 14.8], [-0.07, 4.02, 16.73], [-1.52, 2.05, 16.76], [-9.21, 10.54, 29.24], [-10.54, 8.48, 29.31], [-8.01, 8.15, 29.29], [-6.55, 10.21, 29.29], [-7.96, 6.65, 27.26], [-6.65, 8.73, 27.24], [-9.18, 9.02, 27.24], [-7.76, 11.02, 27.24], [-9.21, 10.54, 25.15], [-10.49, 8.44, 25.15], [-7.99, 8.19, 25.16], [-6.58, 10.18, 25.16], [-7.94, 6.63, 23.07], [-6.67, 8.74, 23.08], [-9.16, 9.0, 23.09], [-7.73, 11.02, 23.09], [-9.22, 10.57, 21.02], [-10.48, 8.45, 21.03], [-8.01, 8.18, 21.02], [-6.63, 10.16, 21.02], [-8.08, 6.67, 19.03], [-6.68, 8.69, 18.9], [-9.16, 9.04, 18.95], [-7.77, 11.05, 18.94], [-1.65, 5.2, 29.24], [-2.98, 3.13, 29.31], [-0.45, 2.8, 29.29], [1.01, 4.86, 29.29], [-0.4, 1.3, 27.26], [0.91, 3.39, 27.24], [-1.61, 3.67, 27.24], [-0.2, 5.67, 27.24], [-1.65, 5.2, 25.15], [-2.93, 3.09, 25.15], [-0.43, 2.84, 25.16], [0.98, 4.83, 25.16], [-0.39, 1.31, 23.08], [0.88, 3.42, 23.08], [-1.62, 3.67, 23.05], [-0.19, 5.68, 23.05], [-1.66, 5.21, 20.93], [-2.92, 3.1, 20.93], [-0.43, 2.9, 20.99], [0.99, 4.86, 20.98], [-0.32, 1.35, 19.03], [1.01, 3.41, 18.88], [-1.56, 3.68, 18.83], [-0.16, 5.65, 18.83], [-5.43, 7.87, 29.24], [-6.76, 5.8, 29.31], [-4.23, 5.48, 29.29], [-2.77, 7.53, 29.29], [-4.18, 3.98, 27.26], [-2.87, 6.06, 27.24], [-5.4, 6.34, 27.24], [-3.98, 8.35, 27.24], [-5.43, 7.87, 25.15], [-6.71, 5.77, 25.15], [-4.21, 5.52, 25.16], [-2.8, 7.51, 25.16], [-4.17, 3.96, 23.04], [-2.89, 6.07, 23.04], [-5.38, 6.31, 23.06], [-3.96, 8.33, 23.06], [-5.44, 7.86, 20.97], [-6.71, 5.75, 20.98], [-4.22, 5.52, 20.92], [-2.82, 7.51, 20.92], [-4.21, 3.99, 18.9], [-2.86, 6.05, 18.76], [-5.49, 6.38, 18.83], [-4.08, 8.36, 18.83]], "largest_force_eV_per_A": 0.012}, "run_times": ["structure search with the learned potential PET-MAD and D3 (144 atoms): 154 s on 16 vCPUs (AMD EPYC).", "r²SCAN+rVV10 relaxation of a slab in our DFT code, 3 runs (72 to 144 atoms): 122 to 1,053 s each on 16 vCPUs (Intel Xeon).", "r²SCAN+rVV10 single point of a slab in our DFT code, 3 runs (72 to 144 atoms): 100 to 432 s each on 16 vCPUs (AMD EPYC, Intel Xeon)."]}